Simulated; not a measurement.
{"material": "amorphous SiO₂/largely crystalline HfO₂ with an oxide layer of 75% Na and 25% Li", "family": "dipole layers between amorphous silica and largely crystalline hafnia", "design": {"dopant": "Li", "codopant": "Na", "share": 75}, "added_cations_1e14_per_cm2": {"Li": 1.81, "Na": 5.44}, "method": "Learned potentials made this structure. NEP89 quenched the two films, and PET-MAD relaxed them, and then, with every mass set to 25 u, melted the middle of the stack at 5000 K, held it at 3200 K for 4.5 ps, cooled it to 1400 K in 9 ps and then to 100 K, and relaxed it. r²SCAN at 500 eV (PAW, Γ point, dipole correction) then relaxed it for up to 12 steps, towards 0.12 eV/Å. Atoms tagged 0 stayed where the potentials put them, and those tagged 2 moved as one body. The undoped stacks' and crystalline oxides' values were calculated beforehand in the DFT code, with the same PAW files. A threshold shift is the vacuum step of a blank, which is the same stack with a layer of HfO₂, less this stack's.", "check_against_measurements": "This method missed its check: for six elements, differences between mean shifts were 0.32 V off, where 0.25 was allowed and predicting no change gives 0.44. That supports a large change's direction, and not its size. The other quantities are unchecked. No measured shift was compared for Li. No measured shift was compared for Na.", "limits": "There is no silicon channel, gate metal or fixed charge, and the layer was put at the interface by hand. The potentials have no explicit long-range electrostatics. PET-MAD's energies favour large dipoles more than r²SCAN's do, so it probably exaggerates differences between layers. The slab's free faces can set its gap. The melt's height is fixed by an assumed volume for each oxide, which the added thickness mostly repeats.", "note": "This is one small glass. Its step scatters from glass to glass by 0.6 to 1.2 V, depending on the layer, so only the mean of many is a prediction. A state's shares are as the DFT code divides it among the atoms, and another division would give other shares.", "zero_of_the_shifts": "The blank only adds HfO₂ to HfO₂, which should shift nothing, yet its vacuum step lies 0.26 ± 0.05 V from that of the stack with no layer, for an unknown cause. So the zero of these shifts is unsure by about that much, and those from the blank were mostly more negative than the measured ones.", "threshold_shift_of_all_cells_V": {"mean": -1.454, "standard_error": 0.088, "cells": 125, "mean_from_the_stack_with_no_layer": -1.189}, "r2SCAN": {"vacuum_step_hafnia_less_silica_eV": -0.602, "slab_gap_eV": 4.096, "highest_filled_state_shares": {"Si": 0.03, "O": 0.95, "Hf": 0.01, "Na": 0.01, "Li": 0.0}, "lowest_empty_state_shares": {"Si": 0.0, "O": 0.39, "Hf": 0.61, "Na": 0.0, "Li": 0.0}, "threshold_shift_V": -1.54, "largest_force_left_eV_per_angstrom": 0.058, "dopants": {"Li": {"effective_coordination_number": 3.35, "oxygen_bond_angstrom": 2.048, "share_of_its_oxygens_on_Si": 1.0, "share_of_its_oxygens_on_Hf": 0.57}, "Na": {"effective_coordination_number": 3.87, "oxygen_bond_angstrom": 2.407, "share_of_its_oxygens_on_Si": 0.73, "share_of_its_oxygens_on_Hf": 0.5}}, "Si_O_Si_bridges": 39, "oxygens_on_one_Si": 18, "O_O_bonds": 0}, "structure_from_the_learned_potentials": {"cell_angstrom": [10.5, 10.5, 28.0], "elements": "Si Si O O O Si O Si Si O O Si O O Si O O O O O O Si O O Si Si Si Si O O O Si O O O O Si O Si O O O O O Si O O O Si O O Si O Si O O Si O O O Si O Si O O O O O Si O Si O Hf O Hf O O O O O O O O O Hf Hf Hf Hf O O O O O O O Hf Hf Hf O O O O O Hf Hf O O O O Hf O Hf O O O Hf O Hf Hf O Hf O O Hf O O O O Hf Hf Hf O Hf O O O O O Hf O Hf O O O Na Li O O Na O O Na Na Na Na Li", "tags": "110100111011100001001011010000100110001000000011011111000101111100111011111111111121212121222112112221222221222212122122121212212121112121111222111111111111", "positions_angstrom": [[8.201, 7.744, 15.185], [5.702, 7.479, 9.591], [6.332, 1.3, 5.245], [3.224, 8.676, 12.83], [5.314, 8.679, 8.453], [4.929, 1.329, 6.099], [6.036, 0.401, 10.915], [8.422, 3.628, 10.563], [2.323, 10.002, 12.373], [9.841, 3.925, 6.973], [7.193, 4.158, 11.512], [7.436, 0.947, 11.537], [1.758, 3.234, 11.475], [1.359, 10.039, 5.492], [8.41, 9.022, 7.44], [3.289, 8.158, 5.672], [5.456, 6.79, 6.469], [9.895, 4.309, 10.882], [3.045, 9.826, 7.685], [9.927, 9.384, 7.011], [4.395, 6.552, 10.045], [8.284, 3.799, 7.434], [4.913, 2.646, 11.104], [2.98, 3.928, 15.023], [10.483, 0.13, 6.137], [4.062, 0.101, 16.186], [7.74, 1.018, 6.02], [6.879, 6.454, 7.163], [4.402, 2.863, 6.179], [0.426, 1.409, 7.007], [1.549, 9.726, 11.038], [3.821, 6.833, 6.452], [3.861, 0.31, 5.409], [4.983, 4.151, 13.151], [6.834, 1.925, 12.784], [8.003, 7.577, 6.835], [0.567, 2.962, 7.399], [3.082, 6.84, 7.93], [0.946, 3.932, 10.33], [7.867, 2.301, 7.006], [8.279, 9.181, 9.032], [9.19, 0.723, 5.266], [6.716, 6.516, 8.782], [3.444, 5.372, 5.825], [4.472, 10.071, 8.458], [1.948, 3.514, 6.824], [8.138, 5.109, 16.95], [3.874, 0.348, 9.758], [2.856, 9.693, 6.055], [8.517, 6.283, 14.557], [8.406, 1.994, 10.734], [3.302, 5.74, 9.101], [6.563, 8.135, 10.78], [8.111, 4.864, 15.332], [8.104, 3.951, 9.026], [0.556, 2.949, 9.017], [3.469, 4.04, 6.775], [1.341, 10.438, 13.623], [7.447, 10.14, 6.802], [9.578, 10.471, 19.017], [5.96, 3.302, 12.22], [3.546, 0.666, 12.268], [2.618, 7.193, 13.309], [6.749, 8.282, 14.817], [3.98, 4.497, 8.28], [5.157, 0.792, 7.633], [1.85, 5.231, 9.68], [8.248, 10.055, 11.628], [4.55, 1.052, 11.06], [7.414, 4.981, 6.738], [8.164, 8.682, 10.65], [9.247, 7.643, 11.079], [7.863, 6.292, 18.644], [0.513, 7.839, 17.021], [7.912, 1.234, 18.616], [4.172, 4.723, 17.203], [7.569, 10.129, 17.382], [6.561, 4.452, 15.134], [5.032, 7.039, 16.629], [0.287, 10.426, 16.808], [2.681, 2.651, 18.962], [9.651, 2.512, 19.086], [2.593, 9.448, 22.746], [6.138, 7.842, 18.899], [2.591, 2.764, 21.22], [2.534, 3.524, 16.927], [6.091, 8.013, 21.226], [9.44, 9.107, 17.532], [4.341, 6.61, 20.74], [3.777, 1.648, 16.683], [9.593, 9.444, 22.751], [7.841, 9.132, 20.933], [2.591, 1.388, 22.693], [9.503, 7.769, 19.104], [1.368, 7.52, 14.297], [4.343, 0.099, 22.318], [0.994, 9.228, 15.242], [9.727, 3.732, 17.366], [2.592, 6.638, 22.696], [0.842, 9.132, 20.93], [0.844, 6.611, 20.739], [8.124, 2.403, 17.077], [0.841, 3.882, 20.928], [6.092, 2.765, 21.221], [7.843, 0.098, 22.319], [2.589, 4.197, 22.747], [7.84, 6.612, 20.74], [1.154, 4.939, 17.335], [4.34, 1.361, 20.736], [7.842, 5.348, 22.319], [0.844, 1.36, 20.735], [9.592, 2.764, 21.22], [6.215, 5.237, 18.951], [6.093, 4.193, 22.75], [6.015, 1.966, 18.995], [4.341, 5.348, 22.321], [7.843, 1.36, 20.736], [6.092, 8.743, 16.793], [0.842, 5.348, 22.318], [9.592, 6.635, 22.693], [0.775, 1.041, 18.541], [4.342, 3.882, 20.932], [0.808, 2.418, 16.981], [9.592, 8.014, 21.224], [2.69, 7.09, 18.936], [4.345, 9.134, 20.929], [9.592, 1.384, 22.689], [9.625, 5.23, 18.851], [2.593, 8.014, 21.223], [4.042, 1.094, 18.768], [0.843, 0.099, 22.316], [5.346, 10.26, 15.294], [4.602, 6.367, 18.5], [2.403, 0.012, 18.915], [6.091, 9.442, 22.754], [2.815, 9.729, 15.793], [9.592, 4.195, 22.748], [4.684, 9.998, 17.643], [4.609, 5.1, 15.048], [9.349, 3.859, 15.186], [0.787, 6.556, 18.509], [6.093, 1.382, 22.688], [7.842, 3.882, 20.93], [6.089, 6.633, 22.695], [1.293, 2.365, 13.577], [5.007, 8.64, 13.922], [3.96, 6.677, 14.1], [9.358, 8.86, 15.159], [7.26, 1.308, 15.128], [7.978, 7.61, 16.878], [2.096, 6.194, 12.196], [0.934, 7.65, 10.551], [10.128, 6.286, 12.75], [6.222, 3.631, 17.433], [1.435, 0.632, 9.432], [3.022, 4.475, 12.279]]}, "structure_after_r2SCAN": {"cell_angstrom": [10.5, 10.5, 28.0], "elements": "Si Si O O O Si O Si Si O O Si O O Si O O O O O O Si O O Si Si Si Si O O O Si O O O O Si O Si O O O O O Si O O O Si O O Si O Si O O Si O O O Si O Si O O O O O Si O Si O Hf O Hf O O O O O O O O O Hf Hf Hf Hf O O O O O O O Hf Hf Hf O O O O O Hf Hf O O O O Hf O Hf O O O Hf O Hf Hf O Hf O O Hf O O O O Hf Hf Hf O Hf O O O O O Hf O Hf O O O Na Li O O Na O O Na Na Na Na Li", "tags": "110100111011100001001011010000100110001000000011011111000101111100111011111111111121212121222112112221222221222212122122121212212121112121111222111111111111", "positions_angstrom": [[8.561, 7.445, 15.094], [5.718, 7.488, 9.593], [6.332, 1.3, 5.245], [3.487, 8.509, 12.708], [5.314, 8.679, 8.453], [4.929, 1.329, 6.099], [6.185, 0.4, 10.746], [8.531, 3.595, 10.534], [2.579, 9.85, 12.343], [9.841, 3.925, 6.973], [7.335, 4.095, 11.521], [7.566, 0.899, 11.442], [1.886, 3.128, 11.36], [1.359, 10.039, 5.492], [8.41, 9.022, 7.44], [3.289, 8.158, 5.672], [5.456, 6.79, 6.469], [9.99, 4.289, 10.88], [3.045, 9.826, 7.685], [9.927, 9.384, 7.011], [4.418, 6.557, 10.032], [8.284, 3.799, 7.434], [5.032, 2.605, 11.096], [3.276, 3.75, 14.95], [10.483, 0.13, 6.137], [4.436, -0.197, 16.055], [7.74, 1.018, 6.02], [6.879, 6.454, 7.163], [4.402, 2.863, 6.179], [0.426, 1.409, 7.007], [1.754, 9.64, 11.023], [3.821, 6.833, 6.452], [3.861, 0.31, 5.409], [5.161, 4.077, 13.119], [6.967, 1.822, 12.715], [8.003, 7.577, 6.835], [0.567, 2.962, 7.399], [3.082, 6.84, 7.93], [1.024, 3.911, 10.304], [7.867, 2.301, 7.006], [8.279, 9.181, 9.032], [9.19, 0.723, 5.266], [6.716, 6.516, 8.782], [3.444, 5.372, 5.825], [4.472, 10.071, 8.458], [1.948, 3.514, 6.824], [8.482, 4.784, 16.832], [3.922, 0.364, 9.759], [2.856, 9.693, 6.055], [8.896, 5.991, 14.464], [8.549, 1.952, 10.662], [3.319, 5.747, 9.104], [6.606, 8.112, 10.786], [8.441, 4.569, 15.212], [8.104, 3.951, 9.026], [0.556, 2.949, 9.017], [3.469, 4.04, 6.775], [1.63, 10.269, 13.617], [7.447, 10.14, 6.802], [9.943, 10.146, 18.932], [6.12, 3.219, 12.203], [3.776, 0.551, 12.274], [2.915, 7.011, 13.191], [7.099, 7.952, 14.723], [3.98, 4.497, 8.28], [5.157, 0.792, 7.633], [1.85, 5.228, 9.638], [8.34, 9.999, 11.608], [4.701, 1.01, 11.026], [7.414, 4.981, 6.738], [8.216, 8.63, 10.628], [9.315, 7.587, 11.014], [8.225, 5.949, 18.534], [0.886, 7.544, 16.922], [8.275, 0.913, 18.503], [4.509, 4.416, 17.147], [7.916, 9.802, 17.292], [6.868, 4.258, 15.004], [5.366, 6.7, 16.51], [0.629, 10.126, 16.727], [3.041, 2.322, 18.854], [10.014, 2.189, 18.961], [2.963, 9.098, 22.634], [6.489, 7.506, 18.768], [2.961, 2.414, 21.109], [2.884, 3.223, 16.815], [6.46, 7.663, 21.114], [9.795, 8.789, 17.452], [4.711, 6.26, 20.628], [4.139, 1.349, 16.546], [9.962, 9.094, 22.639], [8.21, 8.782, 20.822], [2.96, 1.038, 22.581], [9.863, 7.429, 18.995], [1.628, 7.305, 14.143], [4.713, -0.251, 22.206], [1.341, 8.976, 15.171], [10.085, 3.412, 17.238], [2.961, 6.289, 22.584], [1.211, 8.782, 20.819], [1.214, 6.261, 20.628], [8.484, 2.067, 16.954], [1.211, 3.532, 20.816], [6.461, 2.415, 21.109], [8.212, -0.252, 22.207], [2.959, 3.847, 22.635], [8.209, 6.262, 20.628], [1.502, 4.63, 17.234], [4.71, 1.011, 20.625], [8.212, 4.998, 22.208], [1.214, 1.01, 20.623], [9.961, 2.414, 21.108], [6.578, 4.902, 18.842], [6.462, 3.843, 22.638], [6.383, 1.649, 18.886], [4.711, 4.998, 22.21], [8.212, 1.01, 20.624], [6.443, 8.419, 16.696], [1.212, 4.998, 22.206], [9.962, 6.285, 22.582], [1.14, 0.729, 18.44], [4.712, 3.532, 20.821], [1.17, 2.107, 16.856], [9.961, 7.664, 21.113], [3.048, 6.76, 18.841], [4.714, 8.784, 20.817], [9.961, 1.034, 22.577], [9.977, 4.892, 18.738], [2.962, 7.665, 21.112], [4.408, 0.788, 18.65], [1.212, -0.251, 22.205], [5.715, 9.95, 15.158], [4.958, 6.031, 18.413], [2.775, -0.3, 18.792], [6.461, 9.092, 22.643], [3.193, 9.412, 15.675], [9.962, 3.845, 22.636], [5.054, 9.7, 17.512], [4.907, 4.967, 15.022], [9.663, 3.543, 15.052], [1.146, 6.238, 18.396], [6.462, 1.032, 22.576], [8.212, 3.532, 20.819], [6.458, 6.284, 22.584], [1.693, 2.204, 13.552], [5.371, 8.374, 13.793], [4.237, 6.532, 14.03], [9.695, 8.585, 15.077], [7.706, 0.895, 15.026], [8.338, 7.292, 16.777], [2.404, 6.014, 12.07], [0.995, 7.659, 10.446], [10.405, 6.164, 12.657], [6.56, 3.3, 17.283], [1.511, 0.81, 9.687], [3.26, 4.302, 12.197]]}, "run_times": ["melt and quench of 2 cells with the learned potential PET-MAD, 64 runs (156 atoms): 2,071 to 7,393 s each on 4 vCPUs (AMD EPYC, Intel Xeon).", "r²SCAN relaxation, 126 runs (156 atoms): 105 to 1,042 s each on 16 vCPUs (AMD EPYC, Intel Xeon).", "HSE06 single point, 4 runs (156 atoms): 309 to 415 s each on 16 vCPUs (AMD EPYC)."]}